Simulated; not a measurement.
{"material": "Ir(111) on TaN-ended TaN(0001) (ε-TaN structure)", "family": "metal films on ceramics with which they would react", "design": {"metal": "Ir(111)", "substrate": "epsilon-TaN(0001):TaN"}, "interface": "Ir(111) on TaN-ended TaN(0001) (ε-TaN structure)", "metal_structure": "fcc", "model": "A clean film on a clean face, at 0 K. It is strained to a common cell with at least six of its atoms to a layer, and never to a smaller one or a multiple of that, even where the two lattices match, so it usually meets the face at many different sites. The work of adhesion is the work to part them, or twice the metal's surface energy if that is less. The contact angle follows from it by the Young–Dupré equation.", "method": "r²SCAN+rVV10 with PAW at 450 eV, in the DFT code. The learned potential PET-MAD searched for the face's reconstruction and the film's placing, and DFT relaxed the lowest that it found, with the ceramic's lower half held and the film's outer layers rigid. There is no dipole correction. Each material's crystal and surface energy, and an insulator's band edges, were calculated once beforehand, and aren't among this design's timed runs.", "check_against_measurements": {"summary": "This method failed its check. On 45 pairs that would react, changes in the work of adhesion were 1.3 J/m² from those of liquid drops, mostly read at second hand, where 0.45 was allowed and predicting none gives 0.94. Under half of the large changes had the right sign. The drops' works were divided by 0.78, for temperature. A real drop lies on the products of its reaction, while this film lies on the unreacted crystal. The angle was not scored, and the height and any barrier are unchecked.", "properties": {}}, "warnings": ["This face's ending names its highest atoms, or an ionic crystal's highest cation, which needn't make up its whole outer plane."], "work_of_adhesion_J_per_m2": 2.62, "work_to_part_J_per_m2": 2.62, "work_to_part_before_sides_relax_J_per_m2": 3.57, "work_to_part_by_PET_MAD_J_per_m2": 1.85, "given_back_as_sides_relax_J_per_m2": {"film": 0.5, "ceramic": 0.45}, "contact_angle_degrees": 96, "metal_surface_energy_J_per_m2": 2.91, "ceramic_surface_energy_mean_of_both_faces_J_per_m2": 3.96, "first_layer_above_highest_ceramic_atom_angstrom": 2.11, "first_layer_to_nearest_ceramic_atom": {"Ir–Ta": {"least_angstrom": 2.46, "mean_angstrom": 2.96, "film_atoms": 22, "film_atoms_near_the_least": 7, "near_means_within_angstrom": 0.35}, "Ir–N": {"least_angstrom": 2.03, "mean_angstrom": 2.31, "film_atoms": 22, "film_atoms_near_the_least": 17, "near_means_within_angstrom": 0.35}}, "in_the_top_angstrom_of_a_cell_of_the_bare_face": "1 Ta and 3 N", "area_angstrom2": 139.9, "film_principal_strains": [0.051, -0.0495], "angle_as_laid_between_film_shortest_in_plane_bond_and_face_shortest_repeat_degrees": 0.0, "k_mesh": [5, 1, 1], "crystals": ["TaN is indexed in P-62m, with a = 5.189 Å, c = 2.904 Å, as DFT relaxed it. It started from the Crystallography Open Database's entry 2106407, which PET-MAD relaxed first."], "structure_relaxed_by_PET_MAD": {"cell_angstrom": [[5.189, 0.0, 0.0], [0.0, 26.963, 0.0], [0.0, 0.0, 27.016]], "elements": ["Ta", "Ta", "Ta", "Ta", "Ta", "Ta", "N", "N", "N", "N", "N", "N", "N", "N", "N", "N", "N", "N", "N", "N", "N", "N", "N", "N", "Ta", "Ta", "Ta", "Ta", "Ta", "Ta", "Ta", "Ta", "Ta", "Ta", "Ta", "Ta", "Ta", "Ta", "Ta", "Ta", "Ta", "Ta", "N", "N", "N", "N", "N", "N", "N", "N", "N", "N", "N", "N", "N", "N", "N", "N", "N", "N", "Ta", "Ta", "Ta", "Ta", "Ta", "Ta", "Ta", "Ta", "Ta", "Ta", "Ta", "Ta", "Ta", "Ta", "Ta", "Ta", "Ta", "Ta", "N", "N", "N", "N", "N", "N", "N", "N", "N", "N", "N", "N", "N", "N", "N", "N", "N", "N", "Ta", "Ta", "Ta", "Ta", "Ta", "Ta", "Ta", "Ta", "Ta", "Ta", "Ta", "Ta", "Ir", "Ir", "Ir", "Ir", "Ir", "Ir", "Ir", "Ir", "Ir", "Ir", "Ir", "Ir", "Ir", "Ir", "Ir", "Ir", "Ir", "Ir", "Ir", "Ir", "Ir", "Ir", "Ir", "Ir", "Ir", "Ir", "Ir", "Ir", "Ir", "Ir", "Ir", "Ir", "Ir", "Ir", "Ir", "Ir", "Ir", "Ir", "Ir", "Ir", "Ir", "Ir", "Ir", "Ir", "Ir", "Ir", "Ir", "Ir", "Ir", "Ir", "Ir", "Ir", "Ir", "Ir", "Ir", "Ir", "Ir", "Ir", "Ir", "Ir", "Ir", "Ir", "Ir", "Ir", "Ir", "Ir", "Ir", "Ir", "Ir", "Ir", "Ir", "Ir", "Ir", "Ir", "Ir", "Ir", "Ir", "Ir", "Ir", "Ir", "Ir", "Ir", "Ir", "Ir", "Ir", "Ir", "Ir", "Ir"], "positions_angstrom": [[5.243, 17.997, 12.688], [2.672, 22.505, 12.768], [5.154, 8.966, 12.666], [2.59, 13.491, 12.667], [5.201, 0.128, 12.755], [2.518, 4.41, 12.682], [2.09, 18.055, 12.692], [4.592, 22.493, 12.465], [1.985, 8.959, 12.683], [4.624, 13.511, 12.69], [1.978, -0.113, 12.632], [4.528, 4.437, 12.681], [1.638, 15.278, 12.689], [4.274, 19.775, 12.656], [1.549, 6.165, 12.68], [4.183, 10.731, 12.682], [1.581, 24.154, 12.65], [4.016, 1.738, 12.675], [4.223, 16.262, 12.676], [1.651, 20.802, 12.646], [4.144, 7.195, 12.691], [1.589, 11.733, 12.685], [4.252, 25.333, 12.653], [1.454, 2.619, 12.698], [5.217, 15.0, 11.334], [2.642, 19.504, 11.32], [5.155, 5.953, 11.334], [2.591, 10.475, 11.333], [5.2, 23.996, 11.308], [2.521, 1.458, 11.316], [2.628, 16.514, 11.335], [5.236, 20.993, 11.292], [2.565, 7.462, 11.337], [5.189, 11.993, 11.336], [2.61, 25.443, 11.328], [5.106, 2.964, 11.329], [0.023, 17.983, 9.79], [2.611, 22.481, 9.737], [-0.01, 8.977, 9.793], [2.599, 13.486, 9.793], [-0.008, 0.015, 9.762], [2.566, 4.467, 9.791], [2.044, 17.992, 9.808], [4.624, 22.481, 9.772], [2.012, 8.981, 9.813], [4.622, 13.49, 9.812], [2.007, -0.026, 9.8], [4.588, 4.485, 9.804], [1.598, 15.243, 9.81], [4.202, 19.734, 9.801], [1.572, 6.224, 9.813], [4.179, 10.735, 9.811], [1.594, 24.214, 9.803], [4.142, 1.742, 9.799], [4.193, 16.238, 9.811], [1.612, 20.738, 9.801], [4.164, 7.224, 9.812], [1.585, 11.733, 9.812], [4.19, 25.231, 9.808], [1.543, 2.719, 9.805], [0.0, 14.979, 8.369], [2.594, 19.473, 8.369], [0.0, 5.992, 8.369], [2.594, 10.486, 8.369], [0.0, 23.967, 8.369], [2.594, 1.498, 8.369], [2.594, 16.477, 8.369], [0.0, 20.971, 8.369], [2.594, 7.49, 8.369], [0.0, 11.984, 8.369], [2.594, 25.465, 8.369], [0.0, 2.996, 8.369], [5.189, 17.976, 6.877], [2.594, 22.47, 6.877], [5.189, 8.988, 6.877], [2.594, 13.482, 6.877], [5.189, 0.001, 6.877], [2.594, 4.494, 6.877], [2.028, 17.976, 6.921], [4.623, 22.47, 6.921], [2.028, 8.988, 6.921], [4.623, 13.482, 6.921], [2.028, 0.001, 6.921], [4.623, 4.495, 6.921], [1.58, 15.239, 6.923], [4.174, 19.732, 6.923], [1.58, 6.251, 6.923], [4.174, 10.745, 6.923], [1.58, 24.226, 6.923], [4.174, 1.757, 6.923], [4.174, 16.219, 6.92], [1.58, 20.713, 6.92], [4.174, 7.231, 6.92], [1.58, 11.725, 6.92], [4.174, 25.206, 6.92], [1.58, 2.737, 6.92], [0.0, 14.981, 5.5], [2.595, 19.475, 5.5], [0.0, 5.993, 5.5], [2.595, 10.487, 5.5], [0.0, 23.968, 5.5], [2.595, 1.499, 5.5], [2.592, 16.478, 5.5], [5.187, 20.972, 5.5], [2.592, 7.49, 5.5], [5.187, 11.984, 5.5], [2.592, 25.466, 5.5], [5.187, 2.997, 5.5], [2.746, 13.617, 15.112], [5.287, 13.638, 14.746], [4.128, 16.067, 14.82], [2.859, 18.388, 14.715], [6.714, 15.942, 14.786], [5.546, 18.412, 15.12], [4.289, 20.604, 14.623], [3.602, 23.114, 15.146], [6.879, 20.949, 14.777], [6.226, 23.718, 14.696], [4.387, 25.624, 14.766], [3.687, 28.433, 14.784], [7.1, 26.347, 14.723], [6.272, 28.846, 14.711], [4.974, 31.121, 14.789], [3.81, 33.541, 14.762], [7.613, 30.943, 15.104], [6.409, 33.367, 14.824], [5.161, 35.749, 15.108], [3.97, 11.188, 14.808], [7.72, 35.863, 14.777], [6.567, 11.301, 14.808], [2.677, 12.017, 17.152], [5.262, 12.104, 17.062], [4.08, 14.561, 17.139], [2.867, 16.969, 17.061], [6.65, 14.491, 17.156], [5.47, 16.88, 17.16], [4.256, 19.382, 17.124], [2.986, 21.717, 17.173], [6.864, 19.432, 17.138], [5.585, 21.963, 16.868], [4.658, 24.48, 17.152], [3.408, 26.813, 17.008], [7.24, 24.323, 17.068], [6.008, 26.824, 17.115], [4.844, 29.287, 17.045], [3.674, 31.788, 17.146], [7.437, 29.209, 17.141], [6.238, 31.698, 17.156], [5.067, 34.106, 17.148], [3.851, 36.583, 17.155], [7.654, 34.205, 17.069], [6.471, 36.663, 17.136], [2.58, 10.477, 19.302], [5.175, 10.477, 19.302], [3.996, 12.928, 19.302], [2.816, 15.379, 19.302], [6.59, 12.928, 19.302], [5.411, 15.379, 19.302], [4.232, 17.831, 19.302], [3.052, 20.282, 19.302], [6.826, 17.831, 19.302], [5.647, 20.282, 19.302], [4.467, 22.733, 19.302], [3.288, 25.184, 19.302], [7.062, 22.733, 19.302], [5.883, 25.184, 19.302], [4.703, 27.635, 19.302], [3.524, 30.086, 19.302], [7.298, 27.635, 19.302], [6.118, 30.086, 19.302], [4.939, 32.538, 19.302], [3.76, 34.989, 19.302], [7.534, 32.538, 19.302], [6.354, 34.989, 19.302], [2.738, 13.745, 21.516], [5.332, 13.745, 21.516], [4.153, 16.196, 21.516], [2.974, 18.648, 21.516], [6.747, 16.196, 21.516], [5.568, 18.648, 21.516], [4.389, 21.099, 21.516], [3.209, 23.55, 21.516], [6.983, 21.099, 21.516], [5.804, 23.55, 21.516], [4.625, 26.001, 21.516], [3.445, 28.452, 21.516], [7.219, 26.001, 21.516], [6.04, 28.452, 21.516], [4.86, 30.904, 21.516], [3.681, 33.355, 21.516], [7.455, 30.904, 21.516], [6.276, 33.355, 21.516], [5.096, 35.806, 21.516], [3.917, 11.294, 21.516], [7.691, 35.806, 21.516], [6.512, 11.294, 21.516]]}, "structure_relaxed_by_DFT": {"cell_angstrom": [[5.189, 0.0, 0.0], [0.0, 26.963, 0.0], [0.0, 0.0, 27.016]], "elements": ["Ta", "Ta", "Ta", "Ta", "Ta", "Ta", "N", "N", "N", "N", "N", "N", "N", "N", "N", "N", "N", "N", "N", "N", "N", "N", "N", "N", "Ta", "Ta", "Ta", "Ta", "Ta", "Ta", "Ta", "Ta", "Ta", "Ta", "Ta", "Ta", "Ta", "Ta", "Ta", "Ta", "Ta", "Ta", "N", "N", "N", "N", "N", "N", "N", "N", "N", "N", "N", "N", "N", "N", "N", "N", "N", "N", "Ta", "Ta", "Ta", "Ta", "Ta", "Ta", "Ta", "Ta", "Ta", "Ta", "Ta", "Ta", "Ta", "Ta", "Ta", "Ta", "Ta", "Ta", "N", "N", "N", "N", "N", "N", "N", "N", "N", "N", "N", "N", "N", "N", "N", "N", "N", "N", "Ta", "Ta", "Ta", "Ta", "Ta", "Ta", "Ta", "Ta", "Ta", "Ta", "Ta", "Ta", "Ir", "Ir", "Ir", "Ir", "Ir", "Ir", "Ir", "Ir", "Ir", "Ir", "Ir", "Ir", "Ir", "Ir", "Ir", "Ir", "Ir", "Ir", "Ir", "Ir", "Ir", "Ir", "Ir", "Ir", "Ir", "Ir", "Ir", "Ir", "Ir", "Ir", "Ir", "Ir", "Ir", "Ir", "Ir", "Ir", "Ir", "Ir", "Ir", "Ir", "Ir", "Ir", "Ir", "Ir", "Ir", "Ir", "Ir", "Ir", "Ir", "Ir", "Ir", "Ir", "Ir", "Ir", "Ir", "Ir", "Ir", "Ir", "Ir", "Ir", "Ir", "Ir", "Ir", "Ir", "Ir", "Ir", "Ir", "Ir", "Ir", "Ir", "Ir", "Ir", "Ir", "Ir", "Ir", "Ir", "Ir", "Ir", "Ir", "Ir", "Ir", "Ir", "Ir", "Ir", "Ir", "Ir", "Ir", "Ir"], "positions_angstrom": [[5.247, 17.968, 12.59], [2.604, 22.495, 12.617], [5.179, 8.98, 12.548], [2.608, 13.498, 12.552], [5.181, 0.075, 12.626], [2.548, 4.451, 12.589], [2.099, 18.047, 12.642], [4.553, 22.469, 12.587], [2.023, 8.975, 12.638], [4.655, 13.512, 12.644], [1.966, -0.084, 12.612], [4.566, 4.444, 12.636], [1.636, 15.288, 12.644], [4.26, 19.732, 12.575], [1.548, 6.2, 12.637], [4.191, 10.75, 12.639], [1.559, 24.176, 12.639], [4.064, 1.722, 12.639], [4.218, 16.248, 12.63], [1.636, 20.772, 12.618], [4.151, 7.202, 12.639], [1.6, 11.736, 12.631], [4.22, 25.305, 12.635], [1.494, 2.655, 12.65], [5.22, 15.0, 11.327], [2.623, 19.503, 11.304], [5.166, 5.964, 11.325], [2.603, 10.484, 11.324], [5.177, 23.973, 11.33], [2.536, 1.464, 11.318], [2.632, 16.507, 11.324], [5.235, 20.992, 11.297], [2.571, 7.474, 11.326], [5.2, 11.997, 11.324], [2.593, 25.435, 11.339], [5.123, 2.966, 11.325], [0.02, 17.984, 9.76], [2.602, 22.48, 9.75], [-0.004, 8.98, 9.761], [2.604, 13.489, 9.76], [-0.01, 0.002, 9.756], [2.574, 4.473, 9.767], [2.055, 17.988, 9.8], [4.628, 22.474, 9.793], [2.032, 8.985, 9.806], [4.641, 13.489, 9.806], [2.018, -0.023, 9.804], [4.608, 4.485, 9.805], [1.59, 15.254, 9.806], [4.193, 19.743, 9.801], [1.569, 6.241, 9.811], [4.176, 10.749, 9.807], [1.572, 24.225, 9.811], [4.145, 1.753, 9.802], [4.188, 16.226, 9.807], [1.595, 20.724, 9.799], [4.162, 7.216, 9.808], [1.585, 11.725, 9.807], [4.174, 25.207, 9.818], [1.55, 2.712, 9.806], [0.0, 14.979, 8.369], [2.594, 19.473, 8.369], [0.0, 5.992, 8.369], [2.594, 10.486, 8.369], [0.0, 23.967, 8.369], [2.594, 1.498, 8.369], [2.594, 16.477, 8.369], [0.0, 20.971, 8.369], [2.594, 7.49, 8.369], [0.0, 11.984, 8.369], [2.594, 25.465, 8.369], [0.0, 2.996, 8.369], [5.189, 17.976, 6.877], [2.594, 22.47, 6.877], [5.189, 8.988, 6.877], [2.594, 13.482, 6.877], [5.189, 0.001, 6.877], [2.594, 4.494, 6.877], [2.028, 17.976, 6.921], [4.623, 22.47, 6.921], [2.028, 8.988, 6.921], [4.623, 13.482, 6.921], [2.028, 0.001, 6.921], [4.623, 4.495, 6.921], [1.58, 15.239, 6.923], [4.174, 19.732, 6.923], [1.58, 6.251, 6.923], [4.174, 10.745, 6.923], [1.58, 24.226, 6.923], [4.174, 1.757, 6.923], [4.174, 16.219, 6.92], [1.58, 20.713, 6.92], [4.174, 7.231, 6.92], [1.58, 11.725, 6.92], [4.174, 25.206, 6.92], [1.58, 2.737, 6.92], [0.0, 14.981, 5.5], [2.595, 19.475, 5.5], [0.0, 5.993, 5.5], [2.595, 10.487, 5.5], [0.0, 23.968, 5.5], [2.595, 1.499, 5.5], [2.592, 16.478, 5.5], [5.187, 20.972, 5.5], [2.592, 7.49, 5.5], [5.187, 11.984, 5.5], [2.592, 25.466, 5.5], [5.187, 2.997, 5.5], [2.782, 13.67, 15.001], [5.308, 13.668, 14.705], [4.164, 16.119, 14.736], [2.901, 18.437, 14.671], [6.751, 15.982, 14.726], [5.6, 18.49, 15.009], [4.334, 20.667, 14.373], [3.662, 23.143, 14.991], [6.903, 20.935, 14.734], [6.263, 23.748, 14.622], [4.424, 25.664, 14.724], [3.672, 28.471, 14.729], [7.128, 26.348, 14.662], [6.245, 28.834, 14.664], [4.971, 31.163, 14.714], [3.842, 33.582, 14.691], [7.604, 30.921, 15.013], [6.441, 33.375, 14.745], [5.179, 35.763, 15.001], [4.019, 11.201, 14.741], [7.732, 35.902, 14.712], [6.616, 11.373, 14.725], [2.708, 12.058, 17.029], [5.29, 12.152, 16.968], [4.105, 14.627, 17.022], [2.896, 17.037, 16.967], [6.668, 14.53, 17.034], [5.5, 16.924, 17.021], [4.3, 19.508, 16.966], [3.063, 21.829, 17.07], [6.916, 19.514, 17.028], [5.681, 21.993, 16.874], [4.695, 24.475, 17.05], [3.425, 26.826, 16.93], [7.29, 24.426, 16.921], [6.013, 26.892, 16.979], [4.871, 29.359, 16.954], [3.703, 31.859, 17.007], [7.47, 29.218, 17.022], [6.27, 31.747, 17.043], [5.104, 34.142, 17.036], [3.879, 36.631, 17.036], [7.687, 34.261, 16.968], [6.498, 36.724, 17.006], [2.609, 10.55, 19.188], [5.204, 10.55, 19.188], [4.024, 13.001, 19.188], [2.845, 15.452, 19.188], [6.619, 13.001, 19.188], [5.44, 15.452, 19.188], [4.26, 17.904, 19.188], [3.081, 20.355, 19.188], [6.855, 17.904, 19.188], [5.675, 20.355, 19.188], [4.496, 22.806, 19.188], [3.317, 25.257, 19.188], [7.091, 22.806, 19.188], [5.911, 25.257, 19.188], [4.732, 27.708, 19.188], [3.553, 30.159, 19.188], [7.326, 27.708, 19.188], [6.147, 30.159, 19.188], [4.968, 32.611, 19.188], [3.788, 35.062, 19.188], [7.562, 32.611, 19.188], [6.383, 35.062, 19.188], [2.766, 13.818, 21.402], [5.361, 13.818, 21.402], [4.182, 16.27, 21.402], [3.002, 18.721, 21.402], [6.776, 16.27, 21.402], [5.597, 18.721, 21.402], [4.418, 21.172, 21.402], [3.238, 23.623, 21.402], [7.012, 21.172, 21.402], [5.833, 23.623, 21.402], [4.653, 26.074, 21.402], [3.474, 28.525, 21.402], [7.248, 26.074, 21.402], [6.068, 28.525, 21.402], [4.889, 30.976, 21.402], [3.71, 33.428, 21.402], [7.484, 30.976, 21.402], [6.304, 33.428, 21.402], [5.125, 35.879, 21.402], [3.946, 11.367, 21.402], [7.72, 35.879, 21.402], [6.54, 11.367, 21.402]]}, "notes_on_the_results": {"warnings": ["By PET-MAD's energies of known phases, these two would react, by 0.18 eV an atom. This is their contact before any new phase has grown."]}, "run_times": ["search of a film's placings with PET-MAD (196 atoms): 325 s on 16 vCPUs (AMD EPYC).", "r²SCAN+rVV10 relaxation of a slab, 5 runs (88 to 196 atoms): 49 to 1,513 s each on 16 vCPUs (Intel Xeon)."]}